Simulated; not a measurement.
{"formula": "Rh2PtZn3", "space_group": "P4/mmm", "property": "plasma frequency and Fermi velocity", "method": {"name": "r²SCAN", "program": "The DFT code and BoltzTraP2 26.3.1", "known_error": "In our tests on 28 metals, its plasma frequencies missed the measured ones by 13% in the median and were mostly too high, most of all in the magnets Fe and FeSn, at 1.7 and 2.6 times the measured."}, "notes": ["BoltzTraP2 interpolated the bands from 234 irreducible k-points. The sums over the Fermi surface are at 300 K, without spin–orbit coupling. The plasma frequency is Drude's, unscreened. All electrons are taken to have one mean free path λ, which isn't calculated. Correlations that make electrons heavier are left out."], "caution": "The crystal's structure or ground state is in some doubt; see the notes after the results.", "structure": {"cell": {"a": 3.006, "c": 8.981}, "sites": [["Rh", "2g", 0, 0, 0.3353], ["Pt", "1a", 0, 0, 0], ["Zn", "1d", 0.5, 0.5, 0.5], ["Zn", "2h", 0.5, 0.5, 0.1742]], "relaxed_in": "r²SCAN", "starting_structure": "a calculated one from the Alexandria database"}, "values": {"plasma_frequency_eV": 5.97, "rms_fermi_velocity_1e5_m_per_s": 7.49, "resistivity_times_mean_free_path_1e-16_ohm_m2": 10.9, "lowest_plasma_frequency_eV": 5.2, "highest_plasma_frequency_eV": 6.32, "resistivity_times_mean_free_path_along_best_axis_1e-16_ohm_m2": 9.71, "resistivity_times_mean_free_path_along_worst_axis_1e-16_ohm_m2": 14.2}, "ground_state": {"method": "r²SCAN", "program": "dft", "energy_above_hull_meV_per_atom": 19, "magnetic_order": "none"}, "notes_on_the_results": {"notes": ["The plasma frequency is 6.32 eV in the ab plane and 5.20 along c, with a root mean square of 5.97. On their own k-mesh, these sums have 0.33 states per eV and atom at the Fermi level.", "The resistivity times λ is 9.71 × 10⁻¹⁶ Ω m² in the ab plane and 14.2 along c, with a harmonic mean of 10.9.", "The remaining notes are on the crystal's structure and ground state.", "Another structure of this formula, one from Alexandria in space group P-3m1, lies 19 meV per atom below the crystal."]}, "run_times": {"this_property": ["r²SCAN single point with band energies, 3 runs (6 atoms, 486 k-points): from 11 s (bands at 98 k-points) to 23 s (bands at 320 k-points) on 4 vCPUs (AMD EPYC), summing to 49 s.", "BoltzTraP2, band interpolation and Boltzmann transport, 2 runs (6 atoms, 8 bands): 14 s (234 irreducible k-points) and 16 s (98 irreducible k-points) on 4 vCPUs (AMD EPYC).", "Together these used 5.3 vCPU-minutes."]}}